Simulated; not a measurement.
{"formula": "BaPt2Zn2", "space_group": "I4/mmm", "property": "relaxed structure and formation energy", "method": {"name": "r²SCAN", "program": "our DFT code", "known_error": "On alloys and other crystals with few anions or none in our tests, it missed measured formation enthalpies by 0.05 eV per atom and volumes by 1.5% on average. Its competing phases and elements may have used any of our builds. Put on one zero, their energies agreed within 0.13 meV per atom in nine of ten, but about one magnetic run in fifty ended in another state."}, "notes": ["A learned potential took the relaxation's first steps, and DFT finished it. No distortion of lower symmetry was looked for, except any that an order of spins or orbitals brings, so the crystal may be unstable against one.", "The values with spin–orbit coupling rest on a further run, with no atom moved. All the others leave it out. In our tests on six compounds, our DFT code and VASP differed by 0.01 eV per atom on average in the coupling's effect on the formation energy.", "The hull is built from a list of measured and predicted phases of these elements, in the same method. Most of those were relaxed by a learned potential and then loosely by DFT, which in a few left the potential's cell as it was.", "In our tests the cohesive energies of 22 transition metals missed by 0.4 eV per atom on average, and a compound carries its elements' errors in proportion.", "The states at the Fermi level are averaged over about 0.1 eV.", "The formation energy is relative to bcc Ba, fcc Pt and hcp Zn.", "Our list of phases has no other structure of this formula, so none was compared."], "structure": {"cell": {"a": 4.357, "c": 11.008}, "sites": [["Ba", "2a", 0, 0, 0], ["Pt", "4e", 0, 0, 0.3763], ["Zn", "4d", 0, 0.5, 0.25]], "relaxed_in": "r²SCAN", "before_relaxation": {"source": "a calculated one from the Open Quantum Materials Database", "space_group": "I4/mmm", "cell": {"a": 4.407, "c": 11.098}, "sites": [["Ba", "2a", 0, 0, 0], ["Pt", "4e", 0, 0, 0.377], ["Zn", "4d", 0, 0.5, 0.25]]}}, "values": {"formation_energy_eV_per_atom": -0.706, "energy_above_hull_meV_per_atom": 27, "cohesive_energy_eV_per_atom": 3.97, "band_gap_eV": 0.0, "states_at_fermi_level_per_eV_per_atom": 0.34, "unenhanced_sommerfeld_coefficient_mJ_per_K2_per_mol_of_atoms": 0.8, "density_g_per_cm3": 10.46, "volume_Å3_per_atom": 20.9, "magnetic_order": "none", "formation_energy_with_spin_orbit_eV_per_atom": -0.668, "band_gap_with_spin_orbit_eV": 0.0, "states_at_fermi_level_with_spin_orbit_per_eV_per_atom": 0.37, "dimensions_of_bonding": 3, "is_polar": false, "nearest_neighbours_Å": {"Pt–Zn": 2.58, "Ba–Pt": 3.37}, "neighbours": {"Ba": "8 Pt at 3.37 Å and 8 Zn at 3.51 Å", "Pt": "4 Zn at 2.58 Å, 1 Pt at 2.72 Å and 4 Ba at 3.37 Å", "Zn": "4 Pt at 2.58 Å, 4 Zn at 3.08 Å and 4 Ba at 3.51 Å [distorted cuboctahedron]"}, "lowest_mixture_of_other_formulas": [{"formula": "BaPt3Zn2", "space_group": "P6/mmm", "share_of_atoms": 0.4, "formation_energy_eV_per_atom": -0.799, "structure_is_from": "Alexandria"}, {"formula": "BaPt2Zn3", "space_group": "Cmcm", "share_of_atoms": 0.4, "formation_energy_eV_per_atom": -0.664, "structure_is_from": "Alexandria"}, {"formula": "BaPtZn", "space_group": "P6_3/mmc", "share_of_atoms": 0.2, "formation_energy_eV_per_atom": -0.738, "structure_is_from": "OQMD"}], "energy_above_that_mixture_meV_per_atom": 27}, "notes_on_the_results": {"notes": ["The relaxed crystal is itself among the listed phases, one from OQMD.", "No lower state came from starting with parallel spins."]}, "run_times": {"relaxation_and_ground_state": ["The learned potential PET-MAD, first guess at the structure, which DFT may not use (5 atoms): 14 s on 4 vCPUs (AMD EPYC).", "Our DFT code, r²SCAN single point, 5 runs (5 atoms): from 6 s (288 k-points, light settings) to 11 s (864 k-points) on 4 vCPUs (AMD EPYC), summing to 44 s.", "Our DFT code, r²SCAN relaxation, 2 runs (5 atoms): 11 s (400 k-points, 4 steps) and 18 s (864 k-points, 5 steps) on 4 vCPUs (AMD EPYC).", "Our DFT code, r²SCAN single point with band energies (5 atoms, 512 k-points, bands at 184 k-points): 15 s on 4 vCPUs (AMD EPYC).", "Our DFT code, r²SCAN single point with density of states (5 atoms, 243 k-points, 1,944-point k-mesh for the density of states): 15 s on 4 vCPUs (AMD EPYC).", "Our DFT code, r²SCAN+SOC single point with density of states (5 atoms, 243 k-points, 1,944-point k-mesh for the density of states): 17 s on 16 vCPUs (AMD EPYC).", "Together these used 12 vCPU-minutes."]}}